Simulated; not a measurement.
{"series": "Scattering at the faces of Cu (fcc), with a quarter of a further layer, on random sites", "what_changes": "the face", "about": "These values are gathered from the members' own records, and the series may have further members that aren't given here. A pair of members is compared in the methods that have both. The methods disagree on it if two put it in opposite orders, each by more than any stated margin, and it's otherwise too close to tell if one is within that margin. Signs are counted likewise. A percentage is null where the mean size is within the margin. Agreement between methods doesn't show that they're right.", "quantities": [{"quantity": "drift_lost", "methods_and_checks": ["Plane-wave PAW DFT in the DFT code gave the probabilities with which the face reflects each Bloch state at the Fermi level of a half-infinite crystal into each other one. Boltzmann's equation then gave what that costs a current along the face, with the crystal's own band velocities and one mean free path for all states. Nothing is fitted. Structures were relaxed in r²SCAN (with rVV10 under a sheet), in cells about 1 nm wide, but for steps and ordered layers. A learned potential first relaxed any defects and roughness, and annealed or melted any cover that was laid at random, which may have ordered. All methods share those structures. Faces and their endings were chosen by their geometry, and not by their energies. drift_lost is 0 for a face that keeps every electron's velocity along it, and 1 for a diffuse one, and it passes 1 where electrons are turned back. One minus it is the specularity that gives a thick film the same resistivity under Fuchs' boundary condition on this crystal's own Fermi surface. That isn't the one that the free-electron formula would fit, nor the share that keeps its wavevector. The added resistivity times the thickness is for one such face on a film that is much thicker than the mean free path, and doesn't depend on that path. Both are means over the current's directions in the face, unless one is named. A point defect's cross-section is the rise in drift_lost over the flat bare face's, times the area for each defect. The atoms are frozen. Left out are roughness on scales beyond the cell, any conduction by surface states or by a covering layer itself, collisions while an electron lingers at the face, and a thin film's own quantised bands. This method missed its lab check. The main method differed from 14 measured rises in resistivity of thin single-crystal films, of 6 elemental metals, by a factor of 1.8 on average (all too low), with a guessed roughness or cover and the other face diffuse. In the one magnet it was over fourfold too low. It differed from 12 measured effects of covering or roughening a face by a factor of 2.0 on average, and on differences between one metal's covers did hardly better than predicting none. Nearly all of those measurements are from one laboratory. No compound has a firm check. Earlier calculations of scattering at faces missed too. For adsorbates in eight small cells, a cutoff of 570 eV, a thicker slab and a denser self-consistent mesh each moved drift_lost by at most 1.5%, four times the summed k-points by at most 3% (but one bare face's by 7%), and a deeper and finer relaxation by at most 6%. Cells 1.5 times as wide moved it by at most 3% for four rough faces and by +13% for an oxidised one, and raised four lone adsorbates' cross-sections by 0 to 23%. A smearing of 0.2 eV can itself change a face's reflections. Quantum wave packets, in tight-binding models fitted to DFT, were run on wide unrelaxed films 4 to 10 nm thick, with a lifetime of 15 fs. Their rise over the bulk's resistivity was the following multiple of this model's for the same finite film: 1.07 to 1.4 for rough Cu(111) and Cu(100), 1.4 to 1.6 for rough Rh(111), 1.6 to 2.4 for rough Mo(100), 0.8 to 0.9 for flat Cu(111), 1.2 to 1.3 for flat Rh(111), and 1.6 to 1.9 for flat Mo(100). On flat Cu(100) they gave a rise of 2 to 4%, where this model gives under 0.5%."], "members": [{"member": "Cu(111)", "note": "A whole layer of the conductor is 2.06 Å thick.", "r²SCAN": 0.531, "PBEsol": 0.534, "LAK": 0.534}, {"member": "Cu(100)", "note": "A whole layer of the conductor is 1.79 Å thick.", "r²SCAN": 0.389, "PBEsol": 0.387, "LAK": 0.393}, {"member": "Cu(110)", "note": "A whole layer of the conductor is 1.26 Å thick.", "r²SCAN": 0.282, "PBEsol": 0.28, "LAK": 0.284}], "agreement": {"margin": 0.02, "all methods": {"on_each_member's_sign": {"agree": 3, "disagree": 0}, "on_each_pair's_order": {"agree": 3, "disagree": 0}}, "PBEsol against r²SCAN": {"on_each_member's_sign": {"agree": 3, "disagree": 0}, "on_each_pair's_order": {"agree": 3, "disagree": 0}, "mean_difference": -0.000333, "mean_absolute_difference_as_percent_of_the_mean_size": 0.6, "mean_absolute_difference_in_changes_between_members_as_percent_of_their_mean_size": 2.0}, "LAK against r²SCAN": {"on_each_member's_sign": {"agree": 3, "disagree": 0}, "on_each_pair's_order": {"agree": 3, "disagree": 0}, "mean_difference": 0.003, "mean_absolute_difference_as_percent_of_the_mean_size": 0.7, "mean_absolute_difference_in_changes_between_members_as_percent_of_their_mean_size": 0.8}}}, {"quantity": "one face's added resistivity times the film's thickness, in µΩ cm nm", "methods_and_checks": ["Plane-wave PAW DFT in the DFT code gave the probabilities with which the face reflects each Bloch state at the Fermi level of a half-infinite crystal into each other one. Boltzmann's equation then gave what that costs a current along the face, with the crystal's own band velocities and one mean free path for all states. Nothing is fitted. Structures were relaxed in r²SCAN (with rVV10 under a sheet), in cells about 1 nm wide, but for steps and ordered layers. A learned potential first relaxed any defects and roughness, and annealed or melted any cover that was laid at random, which may have ordered. All methods share those structures. Faces and their endings were chosen by their geometry, and not by their energies. drift_lost is 0 for a face that keeps every electron's velocity along it, and 1 for a diffuse one, and it passes 1 where electrons are turned back. One minus it is the specularity that gives a thick film the same resistivity under Fuchs' boundary condition on this crystal's own Fermi surface. That isn't the one that the free-electron formula would fit, nor the share that keeps its wavevector. The added resistivity times the thickness is for one such face on a film that is much thicker than the mean free path, and doesn't depend on that path. Both are means over the current's directions in the face, unless one is named. A point defect's cross-section is the rise in drift_lost over the flat bare face's, times the area for each defect. The atoms are frozen. Left out are roughness on scales beyond the cell, any conduction by surface states or by a covering layer itself, collisions while an electron lingers at the face, and a thin film's own quantised bands. This method missed its lab check. The main method differed from 14 measured rises in resistivity of thin single-crystal films, of 6 elemental metals, by a factor of 1.8 on average (all too low), with a guessed roughness or cover and the other face diffuse. In the one magnet it was over fourfold too low. It differed from 12 measured effects of covering or roughening a face by a factor of 2.0 on average, and on differences between one metal's covers did hardly better than predicting none. Nearly all of those measurements are from one laboratory. No compound has a firm check. Earlier calculations of scattering at faces missed too. For adsorbates in eight small cells, a cutoff of 570 eV, a thicker slab and a denser self-consistent mesh each moved drift_lost by at most 1.5%, four times the summed k-points by at most 3% (but one bare face's by 7%), and a deeper and finer relaxation by at most 6%. Cells 1.5 times as wide moved it by at most 3% for four rough faces and by +13% for an oxidised one, and raised four lone adsorbates' cross-sections by 0 to 23%. A smearing of 0.2 eV can itself change a face's reflections. Quantum wave packets, in tight-binding models fitted to DFT, were run on wide unrelaxed films 4 to 10 nm thick, with a lifetime of 15 fs. Their rise over the bulk's resistivity was the following multiple of this model's for the same finite film: 1.07 to 1.4 for rough Cu(111) and Cu(100), 1.4 to 1.6 for rough Rh(111), 1.6 to 2.4 for rough Mo(100), 0.8 to 0.9 for flat Cu(111), 1.2 to 1.3 for flat Rh(111), and 1.6 to 1.9 for flat Mo(100). On flat Cu(100) they gave a rise of 2 to 4%, where this model gives under 0.5%."], "members": [{"member": "Cu(111)", "note": "A whole layer of the conductor is 2.06 Å thick.", "r²SCAN": 6.19, "PBEsol": 6.17, "LAK": 6.27}, {"member": "Cu(100)", "note": "A whole layer of the conductor is 1.79 Å thick.", "r²SCAN": 4.44, "PBEsol": 4.44, "LAK": 4.48}, {"member": "Cu(110)", "note": "A whole layer of the conductor is 1.26 Å thick.", "r²SCAN": 3.71, "PBEsol": 3.67, "LAK": 3.74}], "agreement": {"margin": 0.3, "all methods": {"on_each_member's_sign": {"agree": 3, "disagree": 0}, "on_each_pair's_order": {"agree": 3, "disagree": 0}}, "PBEsol against r²SCAN": {"on_each_member's_sign": {"agree": 3, "disagree": 0}, "on_each_pair's_order": {"agree": 3, "disagree": 0}, "mean_difference": -0.02, "mean_absolute_difference_as_percent_of_the_mean_size": 0.4, "mean_absolute_difference_in_changes_between_members_as_percent_of_their_mean_size": 1.6}, "LAK against r²SCAN": {"on_each_member's_sign": {"agree": 3, "disagree": 0}, "on_each_pair's_order": {"agree": 3, "disagree": 0}, "mean_difference": 0.05, "mean_absolute_difference_as_percent_of_the_mean_size": 1.0, "mean_absolute_difference_in_changes_between_members_as_percent_of_their_mean_size": 2.0}}}]}